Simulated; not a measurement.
{"film": "amorphous In–Ga–Zn oxide (In:Ga:Zn = 2:3:1)", "defect": "one H in an oxygen vacancy", "method": "Plane-wave PAW DFT in VASP 6.6.1, with the potentials In_d, Ga_d_GW, Zn, O and H, at 450 eV, in a periodic amorphous cell of about 72 metal atoms, made self-consistent at the one k-point (¼, ¼, ¼). Each run begins with a rough one in PBEsol, which in a charged cell gives a BRMIX warning, as it starts from neutral atoms. Every run is a single point at a structure that r²SCAN relaxed in our DFT code, in a cell that a learned potential had quenched. A defect's structure is a minimum from a search about one site. It needn't be the lowest there, nor its charge the stable one. The cell has one defect for about 100 O, and a uniform background cancels any charge. Its O are matched to the perfect film's by the least movement, which also names any vacant site, and a distance from the defect is from the nearest of that site and its H. r²SCAN and LAK are meta-GGAs, and HSE06 is a screened hybrid. A shift is a core electron's binding energy, as XPS sees it, less its element's mean in the perfect cell. An initial-state shift has no hole, and is that of the depth of r²SCAN's 1s level, for the metals too. A shift with the hole comes from the cost in total energy of taking an electron from one atom's O 1s, In 3d, Ga 2p or Zn 2p shell and out of the cell, while the valence electrons relax, without spin, and the atoms and the other core electrons are held. That cost less the 1s level's depth is set against its mean over eight O, or two atoms of that metal, drawn at random from the perfect cell, and the difference is added to the initial-state shift. A defect's cell is aligned with the perfect one on the levels of the half of the atoms that lie furthest from the defect. The atoms described are any hydroxyl's O, the nearest metal to any H on metal and, where electrons are trapped, the nearby metal or pair of metals whose spheres gain most s electrons in r²SCAN. Beside an H, those must also match the metals that hold the electrons in our DFT code. If that leaves no O or no metal, the most changed one is added, which is that within 4 Å whose 1s level the defect moves most, up or down. In, Ga and Zn count as bonded to O within 2.65, 2.35 and 2.5 Å, and to H within 2.45, 2.2 and 2.25, and H to O within 1.3.", "film's_making": "The film is modelled by 8 cubic, periodic and stoichiometric cells of 174 atoms, with no surface and no hydrogen of their own. A learned potential cooled each from a melt, at 10 K/ps from 1,900 to 700 K, at no pressure. r²SCAN relaxed the cells to zero pressure, though a cube keeps a shear stress of about 1 GPa, and aged them: it put a vacancy (neutral, and +2) or a proton at each O, or a hydride beside each metal atom, relaxed, undid that and relaxed again, and kept any form that was over 0.04 eV lower with no O–O or metal–metal bond. A wider search can still find lower ones. A sputtered or ALD film isn't made so, and its structure may differ.", "known_errors": "An initial-state shift can have the wrong sign beside a defect: in our first 450 or so defects, r²SCAN's hole added 0.4 to 1.0 eV at a hydroxyl, and took 0.3 to 1.0 eV from a metal with trapped electrons, 0.2 ± 0.1 from a hydride's metal and 0.1 ± 0.2 from an O beside a vacancy. Beside a charged defect that was alone, with no free carriers, the shifts would be roughly 0.2 eV higher for each positive charge and lower for each negative one, which can be 100% of them, and that isn't added. The few drawn atoms leave the zero of the shifts with a hole unsure by about 0.04 eV, or 8% of a shift of 0.5 eV. In five defects' cells, a cutoff of 600 eV or four k-points moved r²SCAN's shifts by at most 0.01 eV, or 2% of their mean size. Between gases, such shifts were within about 5% of those of PySCF with all electrons, though each metal had only two or three gases. No larger cell was tried, and no second code has repeated a film.", "lab_check": "Against hydroxyls' measured O 1s shifts in eight crystalline hydroxides and oxyhydroxides, r²SCAN's were 14% (0.16 eV) off on average, mostly too small, which passes our bar of 25%. LAK's and HSE06's were 12% off. In amorphous InGaZnO₄, ZnGa₂O₄ and ZnAl₂O₄, seven separations of O 1s from a metal's line, less the same in that metal's own oxide, were 92% (0.23 eV) off in r²SCAN, which misses that bar, though the sources themselves scatter by 0.1 to 0.3 eV. The shifts of metal–metal bonds in GaSe and InSe had the right sign and were 33% too small, but are too few for a test. No shift at a vacancy or a hydride was checked.", "series": "XPS shifts: single H atoms in oxygen vacancies in amorphous In–Ga–Zn oxide (In:Ga:Zn = 2:3:1)", "cell": {"name": "cell 4, site 97", "atoms_with_no_defect": "In24 Ga36 Zn12 O102", "side_Å": 13.04, "film's_density_g/cm³": 5.81}, "charge": "−1", "hydrogen_is": "H on metal", "metals_about_the_vacant_site_in_the_perfect_film": "In3Ga", "atoms_within_4_Å_of_the_defect_or_described_below,_by_their_numbers_in_this_cell,_xyz_in_Å": "the vacant site: -0.32 -0.06 -0.25; H 173: 0.00 0.00 0.00; Ga 43: 0.70 0.42 1.37; O 156: -0.90 -0.51 -2.10; In 1: 1.17 -1.68 -0.81; In 8: -0.36 1.46 -2.04; In 22: -2.35 -1.26 -0.77; O 80: 2.26 -0.73 0.66; O 154: -1.25 0.84 1.95; O 119: -0.62 -2.70 -0.33; O 165: -0.89 2.59 -0.22; Ga 39: -2.23 1.75 0.66; O 77: -3.10 0.69 -0.60; O 120: 1.50 2.07 1.46; O 112: 1.69 -0.48 -2.42; O 146: 1.11 -0.31 3.03; O 132: -2.80 -1.60 1.29; O 115: 1.53 2.23 -1.89; Ga 45: -2.40 -0.41 2.66; Ga 35: 3.25 2.07 0.93; In 0: -2.35 -1.07 -3.86; In 5: -3.66 1.19 -2.86", "about_this_form": ["A wider search in r²SCAN has since found a lower form at this site and charge.", "In r²SCAN this form's highest filled level lies over the conduction edge or within 0.3 eV of it, so in a larger cell the band may take its electrons.", "Its H is bonded as at charge +1, and metals nearby trap the two further electrons. Except in Ga-rich films with no In, such forms nearly always lie over their site's form at +1 in HSE06, even with the Fermi level at the conduction edge.", "The film doesn't go back once this defect is undone, so its changes include a lasting rearrangement."], "atoms": [{"line": "O 1s of atom 156", "is": "the most changed O within 4 Å", "neighbours_(and_how_many_O_each_metal_has)": "In at 2.04 Å (5 O), In at 2.10 Å (6 O), In at 2.34 Å (4 O)", "from_the_defect_Å": 1.99, "in_the_perfect_film": "In at 2.07 Å (5 O), In at 2.13 Å (6 O), In at 2.14 Å (6 O), In at 2.30 Å (6 O)", "moved_from_there_Å": 1.3, "initial-state_shift_in_r²SCAN_eV": -0.66, "of_which_the_change_from_the_perfect_film_eV": -0.88, "shift_with_the_hole_eV": {"r²SCAN": -1.21, "LAK": -1.27, "HSE06": -1.24}}, {"line": "Ga 2p of atom 43", "is": "the nearest metal to an H on metal", "neighbours": "O at 1.84, 1.85, 2.06 and 2.09 Å; H at 1.60 Å; nearest metal Zn at 2.98 Å", "from_the_defect_Å": 1.6, "in_the_perfect_film": "O at 1.85, 1.95, 1.95, 1.98 and 1.99 Å; nearest metal Zn at 2.97 Å", "moved_from_there_Å": 0.19, "initial-state_shift_in_r²SCAN_eV": -0.27, "of_which_the_change_from_the_perfect_film_eV": -0.19, "shift_with_the_hole_eV": {"r²SCAN": -0.43, "LAK": -0.44, "HSE06": -0.49}}, {"line": "In 3d of atom 0", "is": "a metal with a share of the trapped electrons", "neighbours": "O at 2.17, 2.17, 2.18 and 2.34 Å; nearest metal In at 2.80 Å", "from_the_defect_Å": 4.26, "in_the_perfect_film": "O at 2.03, 2.07, 2.10, 2.18 and 2.38 Å; nearest metal Zn at 2.97 Å", "moved_from_there_Å": 0.37, "s_electrons_gained_in_r²SCAN": 0.12, "initial-state_shift_in_r²SCAN_eV": -0.07, "of_which_the_change_from_the_perfect_film_eV": -0.27, "shift_with_the_hole_eV": {"r²SCAN": -0.63, "LAK": -0.66, "HSE06": -0.69}}, {"line": "In 3d of atom 5", "is": "a metal with a share of the trapped electrons", "neighbours": "O at 2.11, 2.21, 2.23, 2.37 and 2.38 Å; nearest metal In at 2.80 Å", "from_the_defect_Å": 4.42, "in_the_perfect_film": "O at 2.05, 2.14, 2.17, 2.24, 2.29 and 2.30 Å; nearest metal Zn at 3.04 Å", "moved_from_there_Å": 0.27, "s_electrons_gained_in_r²SCAN": 0.12, "initial-state_shift_in_r²SCAN_eV": -0.18, "of_which_the_change_from_the_perfect_film_eV": -0.21, "shift_with_the_hole_eV": {"r²SCAN": -0.71, "LAK": -0.74, "HSE06": -0.78}}], "other_atoms_within_4_Å": {"columns": "the atom (and its neighbours), its distance from the defect in Å, its initial-state shift in r²SCAN, and the change in that from the perfect film, in eV", "rows": ["In 1 (4 O and 1 H, was 5 O) 2.20 -0.06 0.24", "In 8 (5 O, was 6 O) 2.35 0.10 -0.01", "In 22 (6 O) 2.41 -0.10 -0.19", "O 80 (In2Ga) 2.46 -0.45 -0.31", "O 154 (Ga3, was Ga3Zn) 2.47 0.06 -0.25", "O 119 (In3Zn) 2.65 0.28 0.07", "O 165 (InGa2) 2.72 -0.13 0.14", "Ga 39 (4 O) 2.78 -0.26 -0.01", "O 77 (In2GaZn) 2.90 -0.40 0.08", "O 120 (Ga2Zn) 2.94 -0.23 -0.05", "O 112 (In2Ga, was In3Ga) 2.98 -0.28 -0.21", "O 146 (InGaZn, was In2GaZn) 3.24 -0.72 -0.26", "O 132 (In2GaZn) 3.29 0.20 0.04", "O 115 (In2Ga) 3.30 -0.42 -0.28", "Ga 45 (4 O) 3.59 0.23 -0.16", "Ga 35 (4 O) 3.96 -0.05 -0.13"]}, "initial-state_shifts_in_r²SCAN_of_the_cell's_101_O": {"mean_change_from_the_perfect_film_of_the_11_within_4_Å_eV": -0.18, "greatest_eV": {"here": 0.96, "at_the_same_sites_in_the_perfect_film": 1.05}, "number_over_+0.8_eV": {"here": 3, "at_the_same_sites_in_the_perfect_film": 1}}, "rough_addition_to_the_shifts_beside_the_defect_if_it_were_alone,_with_no_background_or_free_carriers,_as_a_point_charge_in_the_film's_calculated_static_permittivity_eV": -0.21, "mean_seconds_for_one_hole_on_16_vCPUs,_with_the_last_two_starting_from_r²SCAN's_orbitals": {"the start in PBEsol": 235, "r²SCAN": 367, "LAK": 477, "HSE06": 2654}, "run_times": ["r²SCAN ground state, with core levels and field gradients, in VASP, 2 runs (174 atoms): 576 to 665 s each on 16 vCPUs (AMD EPYC, Intel Xeon).", "single points with a core hole in r²SCAN, then LAK, then HSE06, in VASP, 4 runs (174 atoms): 2,975 to 5,647 s each on 16 vCPUs (AMD EPYC, Intel Xeon).", "LAK ground state, with core levels and field gradients, in VASP (174 atoms): 836 s on 16 vCPUs (Intel Xeon).", "HSE06 ground state, with core levels and field gradients, in VASP (174 atoms): 3,332 s on 16 vCPUs (Intel Xeon)."]}